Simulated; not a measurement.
{"formula": "ScCuZn", "space_group": "Amm2", "property": "Bader charges", "method": {"name": "r²SCAN, with Bader's analysis of the density", "program": "our DFT code", "known_error": "In our tests on over 100 crystals, our DFT code's and VASP's mean charges of an element differed by 0.01 e in the median, and by about 0.3 e at most, in perchlorates, where our DFT code's match a calculation with all the electrons."}, "notes": ["Sites are numbered by element in the order of the structure's list, and are given only where an element's atoms differ by 0.05 e or more.", "A Bader charge is not an oxidation state: in a salt it's usually smaller, and in an alloy it also counts how the atoms share the space.", "Our own script averages the atoms' charges, and gives any maximum of the density on a bond between two like atoms of a non-metal or metalloid to those atoms.", "Electrons between the atoms, as in an electride, count as an atom's unless the density has a maximum there."], "structure": {"cell": {"a": 8.269, "b": 5.116, "c": 8.825}, "sites": [["Sc", "4c", 0.186, 0, 0], ["Sc", "4c", 0.2992, 0, 0.3317], ["Cu", "4c", 0.2507, 0, 0.6675], ["Cu", "4d", 0, 0.2498, 0.2545], ["Zn", "2a", 0, 0, 0.5051], ["Zn", "2b", 0.5, 0, 0.8344], ["Zn", "4e", 0.5, 0.2483, 0.0821]], "relaxed_in": "r²SCAN", "starting_structure": "a calculated one from the Materials Project"}, "values": {"mean_charges_e": {"Sc": 1.48, "Cu": -0.86, "Zn": -0.62}, "charges_of_unlike_sites_e": {"Cu1": -0.9, "Cu2": -0.82, "Zn1": -0.56, "Zn2": -0.62, "Zn3": -0.65}, "mean_basin_volumes_Å3": {"Sc": 12.0, "Cu": 17.3, "Zn": 17.4}}, "ground_state": {"method": "r²SCAN", "program": "our DFT code", "energy_above_hull_meV_per_atom": 12, "magnetic_order": "none"}, "notes_on_the_results": {"notes": ["The remaining notes are on the crystal's structure and ground state.", "The crystal lies 12 meV per atom above another structure of this formula, one from OQMD in space group P-62m."]}, "run_times": {"this_property": ["Our DFT code, r²SCAN single point with Bader charges (12 atoms, 500 k-points): 22 s on 16 vCPUs (AMD EPYC)."]}}